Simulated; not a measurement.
{"formula": "AuBi2Te", "space_group": "R-3m", "property": "relaxed structure and formation energy", "method": {"name": "r²SCAN+rVV10", "program": "dft"}, "notes": ["A learned potential took the relaxation's first steps, and DFT finished it. No distortion of lower symmetry was looked for, except any that an order of spins or orbitals brings, so the crystal may be unstable against one.", "The values with spin–orbit coupling rest on a further run, with no atom moved. All the others leave it out. In our tests on four compounds of Pb, formation energies lay 0.12 eV per atom below measured enthalpies on average without the coupling, and 0.03 below with it.", "The hull is built from a list of measured and predicted phases of these elements, in the same method. Most of those were relaxed by a learned potential and then loosely by DFT, which in a few left the potential's cell as it was.", "In our tests the cohesive energies of 22 transition metals missed by 0.4 eV per atom on average, and a compound carries its elements' errors in proportion.", "Without spin–orbit coupling, which lowers free atoms of Tl, Pb, Bi and Po, the cohesive energy is too high.", "The states at the Fermi level are averaged over about 0.1 eV.", "The formation energy is relative to fcc Au, rhombohedral Bi and trigonal Te.", "Our list of phases has no other structure of this formula, so none was compared."], "structure": {"cell": {"a": 4.259, "c": 21.869}, "sites": [["Au", "3a", 0, 0, 0], ["Bi", "6c", 0, 0, 0.2634], ["Te", "3b", 0, 0, 0.5]], "relaxed_in": "r²SCAN+rVV10", "before_relaxation": {"source": "a calculated one from the Alexandria database", "space_group": "R-3m", "cell": {"a": 4.348, "c": 21.891}, "sites": [["Au", "3a", 0, 0, 0], ["Bi", "6c", 0, 0, 0.2634], ["Te", "3b", 0, 0, 0.5]]}}, "values": {"formation_energy_eV_per_atom": -0.06, "energy_above_hull_meV_per_atom": 59, "cohesive_energy_eV_per_atom": 2.91, "band_gap_eV": 0.0, "states_at_fermi_level_per_eV_per_atom": 0.54, "unenhanced_sommerfeld_coefficient_mJ_per_K2_per_mol_of_atoms": 1.27, "density_g_per_cm3": 10.77, "volume_Å3_per_atom": 28.63, "magnetic_order": "none", "formation_energy_with_spin_orbit_eV_per_atom": -0.024, "band_gap_with_spin_orbit_eV": 0.0, "states_at_fermi_level_with_spin_orbit_per_eV_per_atom": 0.58, "dimensions_of_bonding": 3, "is_polar": false, "nearest_neighbours_Å": {"Au–Bi": 2.9, "Bi–Te": 3.24}, "neighbours": {"Au": "6 Bi at 2.90 Å [octahedron, angles 85 to 95°]", "Bi": "3 Au at 2.90 Å and 3 Te at 3.24 Å", "Te": "6 Bi at 3.24 Å [TeBi₆ octahedron, angles 82 to 98°]"}, "shortest_distances_of_other_pairs_Å": {"Bi–Bi": 3.92}, "lowest_mixture_of_other_formulas": [{"formula": "Bi4Te3", "space_group": "R-3m", "share_of_atoms": 0.583, "formation_energy_eV_per_atom": -0.202, "structure_is_from": "the Materials Project"}, {"formula": "AuBi", "space_group": "P6_3/mmc", "share_of_atoms": 0.333, "formation_energy_eV_per_atom": -0.004, "structure_is_from": "Alexandria"}, {"formula": "Au", "share_of_atoms": 0.083}], "energy_above_that_mixture_meV_per_atom": 59}, "notes_on_the_results": {"notes": ["Through its 3 Te, Bi shares edges with 3 Bi, and corners with 9 Bi (Bi–Te–Bi 82 to 180°). That count leaves out Au.", "No lower state came from starting with parallel or opposed spins."], "on_the_method": {"known_error": "On compounds with a large volume per atom in our tests, it missed measured formation enthalpies by 0.06 eV per atom and volumes by 1.7% on average. Its competing phases and elements may have used any of our builds. Put on one zero, their energies agreed within 0.13 meV per atom in nine of ten, but about one magnetic run in fifty ended in another state."}}, "run_times": {"relaxation_and_ground_state": ["The learned potential PET-MAD, first guess at the structure, which DFT may not use (4 atoms): 12 s on 4 vCPUs (Intel Xeon).", "r²SCAN+rVV10 single point, 7 runs: from 5 s (4 atoms, 256 k-points, light settings) to 12 s (8 atoms, 128 k-points, spin-polarised, light settings) on 4 vCPUs (AMD EPYC), summing to 60 s.", "r²SCAN+rVV10 single point, 2 runs (8 atoms, 128 k-points, spin-polarised, light settings): 8 to 9 s each on 16 vCPUs (AMD EPYC).", "r²SCAN+rVV10 relaxation (4 atoms, 392 k-points, 8 steps): 16 s on 4 vCPUs (AMD EPYC).", "r²SCAN+rVV10 relaxation (4 atoms, 2,048 k-points, 8 steps): 24 s on 16 vCPUs (AMD EPYC).", "r²SCAN+rVV10 single point with band energies (4 atoms, 400 k-points, bands at 213 k-points): 15 s on 4 vCPUs (AMD EPYC).", "r²SCAN+rVV10 single point with density of states (4 atoms, 1,323 k-points): 16 s on 4 vCPUs (AMD EPYC).", "r²SCAN+rVV10+SOC single point with density of states (4 atoms, 1,323 k-points): 22 s on 16 vCPUs (AMD EPYC).", "Together these used 25 vCPU-minutes."]}}